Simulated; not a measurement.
{"formula": "CaIrO4", "space_group": "P2_1", "property": "Bader charges", "method": {"name": "r²SCAN, with Bader's analysis of the density", "program": "our DFT code", "known_error": "In our tests on over 100 crystals, our DFT code's and VASP's mean charges of an element differed by 0.01 e in the median, and by about 0.3 e at most, in perchlorates, where our DFT code's match a calculation with all the electrons."}, "notes": ["Sites are numbered by element in the order of the structure's list, and are given only where an element's atoms differ by 0.05 e or more.", "A Bader charge is not an oxidation state: in a salt it's usually smaller, and in an alloy it also counts how the atoms share the space.", "Our own script averages the atoms' charges, and gives any maximum of the density on a bond between two like atoms of a non-metal or metalloid to those atoms.", "Electrons between the atoms, as in an electride, count as an atom's unless the density has a maximum there.", "The values leave out spin–orbit coupling.", "The remaining notes are on the crystal's structure and ground state.", "Without a U, r²SCAN can turn an insulating oxide or halide with moments into a metal.", "The magnetic orders were compared without spin–orbit coupling, which is strong on Ir, and can change which is lowest.", "r²SCAN can give a metal moments that are too large, or that the real one lacks, and can choose the wrong order."], "caution": "The crystal's structure or ground state is in some doubt; see the notes after the results.", "values": {"mean_charges_e": {"Ca": 1.63, "Ir": 2.27, "O": -0.97}, "charges_of_unlike_sites_e": {"O1": -0.95, "O2": -1.02, "O3": -0.96, "O4": -0.96}, "mean_basin_volumes_Å3": {"Ca": 11.8, "Ir": 10.7, "O": 12.7}}, "structure": {"cell": {"a": 5.324, "b": 4.898, "c": 5.753, "beta": 101.96}, "sites": [["Ca", "2a", 0.2466, 0, 0.0677], ["Ir", "2a", 0.2475, 0.5602, 0.5005], ["O", "2a", 0.0219, 0.87, 0.382], ["O", "2a", 0.1437, 0.4235, 0.191], ["O", "2a", 0.3536, 0.7079, 0.8014], ["O", "2a", 0.4805, 0.2564, 0.616]], "relaxed_in": "r²SCAN", "starting_structure": "a calculated one from the Alexandria database"}, "ground_state": {"method": "r²SCAN", "program": "our DFT code", "energy_above_hull_meV_per_atom": 55, "magnetic_order": "antiferromagnetic"}, "notes_on_the_results": {"notes": ["The remaining notes are on the crystal's structure and ground state.", "The crystal's relaxation began in space group P2_1/c with 12 atoms in the primitive cell, and didn't keep that symmetry.", "The pattern of the opposed spins is in doubt, since the order that was lowest in rougher runs seems to lack a change of structure by which the ground state gained.", "Spin–orbit coupling takes the ground state's density of states at the Fermi level from 0.14 to 0.09 per eV per atom."]}, "run_times": {"this_property": ["Our DFT code, r²SCAN single point with Bader charges (24 atoms, 280 k-points, spin-polarised): 2.6 min on 16 vCPUs (AMD EPYC)."]}}